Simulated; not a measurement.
{"material": "amorphous Ga₀.₈Ti₀.₂O₁.₁₆N₀.₂₉ on SiGe₃", "family": "amorphous insulators on silicon, germanium and other cubic channels", "design": {"channel": "SiGe3", "host": "Ga", "guest": "Ti", "share": 0.2, "nitrogen": 0.2}, "what": "one cell of amorphous Ga₀.₈Ti₀.₂O₁.₁₆N₀.₂₉", "formula": "Ga40Ti10N14O59", "method": "Quenched from the melt with the learned potential PET-MAD, which also gave the vibrations, and relaxed with its cell in r²SCAN (our DFT code). The gap with vibrations is from one snapshot, so its difference from the gap at rest is noisy. A gap is at Γ. It passes over one filled level for every 20 anions, and up to as many empty ones that are spread over fewer than ten atoms. The optical permittivity is from r²SCAN in VASP.", "check_against_measurements": {"summary": "This method failed its check, against internal photoemission from one group on 12 channels and photoemission from seven groups on silicon. Between channels, a change in the insulator's conduction edge over the channel's valence edge was 0.68 eV off (root mean square), where 0.5 was allowed and predicting no change gives 0.70. A change of insulator was 0.69 eV off for electrons, against 0.64, and 0.87 for holes, against 0.92. Without silica, both were about twice as far off as predicting no change. Against internal photoemission, the conduction edges of insulators other than silica lay 0.5 eV too low on silicon, on average, and 0.5 eV too high on germanium. Barriers for holes were 0.7 eV too high on average, and Al₂O₃'s and HfO₂'s on silicon 0.9 to 2.3 eV too high. Nine of the alloy channels weren't compared, SiGe among them. The channel's gap, which the barrier for electrons subtracts, is unchecked, as are the density, the permittivity and the bonds.", "properties": {}}, "caveats": ["By our own rule, a cell is partly crystallised if its cations' strongest Bragg peak is over half a perfect crystal's. Glassy ones have 0.15 to 0.4 of it, and some lie between.", "The hybrid's gaps of these glasses can miss those of real films by about 2 eV either way. Silica's is 9.9 eV against a measured 8.9 (Afanas'ev and Stesmans, 2000)."], "quench_ps": 15.0, "partly_crystallised": false, "density_g_cm3": 4.485, "optical_permittivity_zz": 3.903, "gap_ev": {"r2scan": 3.36, "hse06": 3.994, "dielectric_dependent_pbe0": 4.787, "dielectric_dependent_pbe0_with_vibrations": 4.651}, "cations": {"Ga": {"anions_around": 4.3, "median_bond_angstrom": 1.895}, "Ti": {"anions_around": 5.4, "median_bond_angstrom": 1.936}}, "largest_force_left_ev_angstrom": 0.044, "structure_from_learned_potential": {"lattice_angstrom": [[11.785, 0.0, 0.0], [0.0, 11.785, 0.0], [0.0, 0.0, 11.785]], "sites_fractional": [["O", 0.6234, 0.5304, 0.014], ["O", 0.408, 0.3597, 0.6933], ["Ti", 0.4486, 0.7928, 0.4232], ["N", 0.5656, 0.1544, 0.2058], ["Ga", 0.8144, 0.5359, 0.5494], ["O", 0.3377, 0.9005, 0.4911], ["O", 0.0633, 0.8567, 0.0256], ["Ga", 0.7735, 0.4795, 0.7723], ["Ga", 0.3008, 0.9921, 0.7686], ["O", 0.1556, 0.6719, 0.6412], ["O", 0.325, 0.0715, 0.2602], ["O", 0.7253, 0.013, 0.3297], ["Ga", 0.5714, 0.251, 0.3426], ["Ga", 0.968, 0.5669, 0.9095], ["O", 0.617, 0.7804, 0.5514], ["Ga", 0.3567, 0.2439, 0.7934], ["O", 0.2819, 0.8903, 0.0681], ["Ti", 0.6063, 0.6695, 0.6545], ["O", 0.2004, 0.4691, 0.6891], ["Ga", 0.7976, 0.0404, 0.9137], ["O", 0.553, 0.9113, 0.3892], ["O", 0.1192, 0.5165, 0.9059], ["O", 0.7247, 0.5166, 0.4259], ["Ga", 0.1267, 0.3919, 0.8122], ["O", 0.0736, 0.156, 0.6645], ["O", 0.134, 0.9385, 0.2855], ["Ga", 0.0637, 0.8372, 0.1898], ["O", 0.7547, 0.6158, 0.6845], ["N", 0.1713, 0.525, 0.3915], ["N", 0.3575, 0.8017, 0.2946], ["O", 0.0233, 0.715, 0.8503], ["Ga", 0.3147, 0.2039, 0.3692], ["Ga", 0.7436, 0.1593, 0.6389], ["O", 0.1636, 0.2507, 0.3089], ["O", 0.3357, 0.5442, 0.2301], ["O", 0.9955, 0.5382, 0.7234], ["Ga", 0.4145, 0.1582, 0.1565], ["Ga", 0.5826, 0.0063, 0.2656], ["O", 0.9552, 0.1035, 0.3288], ["N", 0.8483, 0.4549, 0.9096], ["Ga", 0.9337, 0.617, 0.176], ["O", 0.9633, 0.3479, 0.3354], ["Ga", 0.4788, 0.1435, 0.5895], ["Ti", 0.6027, 0.1408, 0.8323], ["N", 0.7421, 0.2667, 0.2999], ["O", 0.9437, 0.615, 0.5076], ["Ga", 0.1132, 0.1008, 0.2937], ["O", 0.1027, 0.8105, 0.4747], ["Ga", 0.8704, 0.2253, 0.3854], ["O", 0.3657, 0.2863, 0.2342], ["Ga", 0.4162, 0.7602, 0.8698], ["O", 0.1904, 0.0431, 0.8774], ["Ga", 0.3045, 0.4061, 0.5884], ["Ga", 0.1773, 0.5674, 0.2265], ["O", 0.618, 0.0328, 0.9418], ["O", 0.9624, 0.1038, 0.9239], ["O", 0.2063, 0.079, 0.439], ["N", 0.847, 0.8583, 0.4307], ["O", 0.0528, 0.5025, 0.1599], ["Ga", 0.4338, 0.4234, 0.2012], ["Ga", 0.9587, 0.2921, 0.6429], ["O", 0.2165, 0.2711, 0.8545], ["O", 0.5661, 0.5245, 0.5911], ["O", 0.0369, 0.391, 0.5461], ["O", 0.2162, 0.8922, 0.6889], ["Ga", 0.9635, 0.0699, 0.0821], ["Ti", 0.0654, 0.5443, 0.5941], ["O", 0.6155, 0.2555, 0.613], ["N", 0.3336, 0.126, 0.6796], ["N", 0.5612, 0.4151, 0.3024], ["Ti", 0.7018, 0.9108, 0.4728], ["Ti", 0.1522, 0.6443, 0.7975], ["O", 0.4125, 0.9208, 0.8509], ["Ga", 0.7087, 0.1997, 0.1466], ["Ga", 0.2286, 0.0348, 0.0318], ["Ga", 0.9638, 0.7555, 0.4336], ["N", 0.7647, 0.1705, 0.8079], ["O", 0.8217, 0.407, 0.6418], ["O", 0.9431, 0.2879, 0.0616], ["O", 0.334, 0.6928, 0.5131], ["Ti", 0.3235, 0.5846, 0.3977], ["O", 0.6248, 0.4333, 0.8047], ["O", 0.693, 0.2975, 0.0185], ["Ga", 0.7733, 0.5386, 0.0343], ["Ga", 0.7245, 0.4305, 0.2878], ["O", 0.5136, 0.6997, 0.7667], ["Ga", 0.1969, 0.7712, 0.0066], ["Ga", 0.4077, 0.8167, 0.1483], ["O", 0.8272, 0.8934, 0.897], ["N", 0.2668, 0.7082, 0.8795], ["O", 0.4965, 0.6467, 0.38], ["Ti", 0.8758, 0.2836, 0.9206], ["O", 0.4959, 0.2519, 0.868], ["N", 0.9911, 0.301, 0.8056], ["O", 0.4535, 0.3883, 0.0504], ["O", 0.378, 0.0922, 0.0204], ["N", 0.8252, 0.4935, 0.1827], ["O", 0.4776, 0.7832, 0.011], ["O", 0.5519, 0.0706, 0.7108], ["O", 0.1132, 0.0986, 0.1214], ["Ga", 0.9504, 0.3837, 0.183], ["Ga", 0.8731, 0.9653, 0.314], ["Ga", 0.2036, 0.145, 0.5803], ["Ga", 0.5605, 0.3875, 0.6721], ["N", 0.4616, 0.1873, 0.4416], ["O", 0.2351, 0.2912, 0.51], ["O", 0.9313, 0.9357, 0.1716], ["O", 0.7169, 0.0228, 0.5698], ["N", 0.8897, 0.6596, 0.0257], ["O", 0.983, 0.7237, 0.2759], ["O", 0.1644, 0.7052, 0.1482], ["Ga", 0.0848, 0.1533, 0.8259], ["Ga", 0.2814, 0.9426, 0.3453], ["O", 0.5156, 0.9339, 0.1468], ["O", 0.3887, 0.4651, 0.4706], ["Ga", 0.113, 0.3688, 0.4013], ["Ga", 0.4865, 0.9598, 0.9901], ["Ga", 0.5578, 0.514, 0.4306], ["Ga", 0.9303, 0.8022, 0.9564], ["Ti", 0.2227, 0.8066, 0.5641], ["Ti", 0.5774, 0.3926, 0.9655], ["O", 0.8647, 0.2086, 0.5452], ["O", 0.8055, 0.0994, 0.0706]]}, "structure_after_r2scan": {"lattice_angstrom": [[11.937, 0.006, 0.093], [0.006, 11.837, 0.066], [0.093, 0.066, 11.55]], "sites_fractional": [["O", 0.627, 0.5289, 0.0186], ["O", 0.4056, 0.3593, 0.6983], ["Ti", 0.4451, 0.7942, 0.4235], ["N", 0.5662, 0.156, 0.2031], ["Ga", 0.8146, 0.5348, 0.5447], ["O", 0.3352, 0.9006, 0.4933], ["O", 0.0654, 0.8544, 0.0256], ["Ga", 0.7721, 0.4764, 0.77], ["Ga", 0.2987, 0.9891, 0.7695], ["O", 0.1562, 0.668, 0.639], ["O", 0.3257, 0.0729, 0.2559], ["O", 0.7236, 0.007, 0.321], ["Ga", 0.5696, 0.2513, 0.3422], ["Ga", 0.9659, 0.5672, 0.8998], ["O", 0.6174, 0.7804, 0.552], ["Ga", 0.3577, 0.2397, 0.8007], ["O", 0.2828, 0.8914, 0.0671], ["Ti", 0.6064, 0.6659, 0.6537], ["O", 0.1977, 0.4683, 0.691], ["Ga", 0.8074, 0.0423, 0.9064], ["O", 0.551, 0.9106, 0.3882], ["O", 0.1151, 0.5162, 0.9073], ["O", 0.7219, 0.5192, 0.4232], ["Ga", 0.1265, 0.3897, 0.817], ["O", 0.0757, 0.1565, 0.6651], ["O", 0.1345, 0.9411, 0.2846], ["Ga", 0.0641, 0.8377, 0.1926], ["O", 0.7528, 0.6128, 0.6814], ["N", 0.1726, 0.525, 0.3961], ["N", 0.3528, 0.8029, 0.2967], ["O", 0.0296, 0.7171, 0.8467], ["Ga", 0.3144, 0.203, 0.3675], ["Ga", 0.7427, 0.1603, 0.636], ["O", 0.1637, 0.2511, 0.3079], ["O", 0.3346, 0.5443, 0.23], ["O", 0.9916, 0.5407, 0.7232], ["Ga", 0.4176, 0.1608, 0.1518], ["Ga", 0.5809, 0.0065, 0.262], ["O", 0.9532, 0.1047, 0.3269], ["N", 0.8471, 0.4552, 0.9084], ["Ga", 0.9352, 0.6183, 0.1745], ["O", 0.9649, 0.3474, 0.3377], ["Ga", 0.4784, 0.1419, 0.5914], ["Ti", 0.6037, 0.14, 0.8343], ["N", 0.741, 0.2666, 0.3016], ["O", 0.9436, 0.6133, 0.5044], ["Ga", 0.1108, 0.1029, 0.2945], ["O", 0.0997, 0.8095, 0.4753], ["Ga", 0.8703, 0.2269, 0.3845], ["O", 0.3676, 0.2872, 0.2327], ["Ga", 0.4162, 0.7571, 0.8702], ["O", 0.1906, 0.0416, 0.8796], ["Ga", 0.3037, 0.4044, 0.5917], ["Ga", 0.1776, 0.5685, 0.2281], ["O", 0.6171, 0.0315, 0.9442], ["O", 0.9659, 0.0993, 0.9222], ["O", 0.2065, 0.0794, 0.4397], ["N", 0.8446, 0.8595, 0.4348], ["O", 0.0537, 0.5059, 0.1632], ["Ga", 0.4334, 0.4255, 0.2008], ["Ga", 0.9593, 0.2906, 0.645], ["O", 0.2154, 0.2688, 0.8569], ["O", 0.5628, 0.5233, 0.5916], ["O", 0.0382, 0.3904, 0.5481], ["O", 0.2134, 0.8885, 0.693], ["Ga", 0.9652, 0.0674, 0.0821], ["Ti", 0.0648, 0.5439, 0.5917], ["O", 0.6145, 0.2556, 0.6129], ["N", 0.3346, 0.1247, 0.6827], ["N", 0.5612, 0.4154, 0.3005], ["Ti", 0.6984, 0.9099, 0.4724], ["Ti", 0.1562, 0.6428, 0.7987], ["O", 0.4122, 0.917, 0.8476], ["Ga", 0.7104, 0.199, 0.1468], ["Ga", 0.2305, 0.0366, 0.0354], ["Ga", 0.9607, 0.7579, 0.4368], ["N", 0.7656, 0.1678, 0.8045], ["O", 0.8235, 0.4056, 0.6384], ["O", 0.9448, 0.292, 0.0619], ["O", 0.334, 0.6939, 0.5176], ["Ti", 0.3225, 0.5867, 0.4009], ["O", 0.6254, 0.4314, 0.8042], ["O", 0.6964, 0.2986, 0.0169], ["Ga", 0.7754, 0.541, 0.034], ["Ga", 0.7233, 0.4298, 0.2867], ["O", 0.5175, 0.6941, 0.7711], ["Ga", 0.1988, 0.7726, 0.0075], ["Ga", 0.4059, 0.8165, 0.1488], ["O", 0.8325, 0.8948, 0.8967], ["N", 0.2691, 0.7046, 0.8813], ["O", 0.4938, 0.6483, 0.3792], ["Ti", 0.8746, 0.2866, 0.9252], ["O", 0.4979, 0.2504, 0.8695], ["N", 0.992, 0.3011, 0.8085], ["O", 0.4539, 0.391, 0.0473], ["O", 0.3775, 0.0947, 0.015], ["N", 0.8278, 0.4946, 0.1835], ["O", 0.4769, 0.7791, 0.0123], ["O", 0.5518, 0.0695, 0.7134], ["O", 0.1123, 0.1011, 0.1208], ["Ga", 0.9519, 0.3879, 0.1843], ["Ga", 0.8718, 0.9668, 0.3153], ["Ga", 0.2071, 0.1462, 0.583], ["Ga", 0.5563, 0.3851, 0.6734], ["N", 0.4591, 0.1869, 0.4415], ["O", 0.237, 0.2915, 0.5108], ["O", 0.9326, 0.9359, 0.1718], ["O", 0.7106, 0.0273, 0.5628], ["N", 0.8912, 0.6596, 0.021], ["O", 0.9788, 0.7259, 0.2758], ["O", 0.1669, 0.7077, 0.1535], ["Ga", 0.087, 0.1527, 0.8279], ["Ga", 0.2794, 0.9452, 0.3448], ["O", 0.5096, 0.9358, 0.1452], ["O", 0.3874, 0.4674, 0.4724], ["Ga", 0.1148, 0.3679, 0.4024], ["Ga", 0.4847, 0.9595, 0.9861], ["Ga", 0.5561, 0.5157, 0.4284], ["Ga", 0.9358, 0.8023, 0.9526], ["Ti", 0.2193, 0.806, 0.5649], ["Ti", 0.5811, 0.3943, 0.9668], ["O", 0.8674, 0.2072, 0.5462], ["O", 0.8102, 0.1056, 0.0663]]}, "run_times": ["r²SCAN and HSE06 on the channel's crystal in our DFT code (8 atoms): 227 s on 16 vCPUs (AMD EPYC).", "melt, quench and vibrations of the glass with PET-MAD, 6 runs (123 atoms): 2,205 to 3,035 s each on 4 vCPUs (AMD EPYC).", "r²SCAN relaxation of the glass in our DFT code, 6 runs (123 atoms): 176 to 887 s each on 16 vCPUs (AMD EPYC, Intel Xeon).", "levels of the glass in our DFT code, once with HSE06 and twice with dielectric-dependent PBE0, 6 runs (123 atoms): 501 to 968 s each on 16 vCPUs (AMD EPYC, Intel Xeon).", "melt and quench of the insulator on the channel with PET-MAD, 10 runs (250 atoms): 577 to 1,654 s each on 16 vCPUs (AMD EPYC, Intel Xeon).", "r²SCAN relaxation of the stack in our DFT code, 10 runs (250 atoms): 303 to 751 s each on 16 vCPUs (AMD EPYC, Intel Xeon)."]}